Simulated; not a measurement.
{"formula": "CaTiTeO6", "space_group": "P-31c", "property": "relaxed structure and formation energy", "method": {"name": "r²SCAN", "program": "dft", "known_error": "On oxides and halides in our tests, it missed measured formation enthalpies by 0.07 eV per atom and volumes by 1% on average. Its competing phases and elements may have used any of our builds. Put on one zero, their energies agreed within 0.13 meV per atom in nine of ten, but about one magnetic run in fifty ended in another state."}, "notes": ["A learned potential took the relaxation's first steps, and DFT finished it. No distortion of lower symmetry was looked for, except any that an order of spins or orbitals brings, so the crystal may be unstable against one.", "The values with spin–orbit coupling rest on a further run, with no atom moved. All the others leave it out.", "The hull is built from a list of measured and predicted phases of these elements, in the same method. Most of those were relaxed by a learned potential and then loosely by DFT, which in a few left the potential's cell as it was.", "In our tests the cohesive energies of 22 transition metals missed by 0.4 eV per atom on average, and a compound carries its elements' errors in proportion.", "Our list of phases has no other structure of this formula, so none was compared.", "In a wide-gap oxide of Ti, V, Nb, Ta, Mo or W, the gap in r²SCAN is typically 0 to 15% below the measured edge of absorption, by our tests."], "values": {"formation_energy_eV_per_atom": -2.444, "energy_above_hull_meV_per_atom": 0, "cohesive_energy_eV_per_atom": 5.34, "band_gap_eV": 3.18, "gap_is_direct": false, "least_direct_gap_eV": 3.25, "density_g_per_cm3": 4.48, "volume_Å3_per_atom": 12.83, "magnetic_order": "none", "formation_energy_with_spin_orbit_eV_per_atom": -2.436, "band_gap_with_spin_orbit_eV": 3.18, "least_direct_gap_with_spin_orbit_eV": 3.24, "dimensions_of_bonding": 3, "is_polar": false, "nearest_neighbours_Å": {"Te–O": 1.93, "Ti–O": 1.97, "Ca–O": 2.4}, "neighbours": {"Ca": "6 O at 2.40 Å [CaO₆ octahedron]", "Ti": "6 O at 1.97 Å [TiO₆ octahedron, angles 79 to 95°]", "Te": "6 O at 1.93 Å [TeO₆ octahedron, angles 81 to 95°]", "O": "1 Te at 1.93 Å, 1 Ti at 1.97 Å (Te–O–Ti 100°) and 1 Ca at 2.40 Å"}, "shortest_distances_of_other_pairs_Å": {"Ca–Ti": 3.89}, "lowest_mixture_of_other_formulas": [{"formula": "CaTeO4", "space_group": "Pbcn", "share_of_atoms": 0.667, "formation_energy_eV_per_atom": -1.963, "structure_is_from": "the Materials Project"}, {"formula": "TiO2", "space_group": "I4_1/amd", "share_of_atoms": 0.333, "formation_energy_eV_per_atom": -3.326, "structure_is_from": "the Materials Project"}], "energy_above_that_mixture_meV_per_atom": -27}, "structure": {"cell": {"a": 5.161, "c": 10.01}, "sites": [["Ca", "2b", 0, 0, 0], ["Ti", "2c", "1/3", "2/3", 0.25], ["Te", "2d", "2/3", "1/3", 0.25], ["O", "12i", 0.0062, 0.3759, 0.6434]], "relaxed_in": "r²SCAN", "before_relaxation": {"source": "a calculated one from the Alexandria database", "space_group": "P-31c", "cell": {"a": 5.217, "c": 10.147}, "sites": [["Ca", "2b", 0, 0, 0], ["Ti", "2c", "1/3", "2/3", 0.25], ["Te", "2d", "2/3", "1/3", 0.25], ["O", "12i", 0.0049, 0.3755, 0.6434]]}}, "notes_on_the_results": {"notes": ["Through its 6 O, Ca shares corners with 6 Ti and 6 Te. Through its 6 O, Ti shares edges with 3 Te, and corners with 6 Ca. Through its 6 O, Te shares edges with 3 Ti, and corners with 6 Ca.", "The formation energy is relative to fcc Ca, ω-Ti (lower in r²SCAN than its usual form), trigonal Te and O₂ molecules.", "The TiO₂ in the mixture lies 14 meV per atom below its usual form, which is in space group P4_2/mnm (COD 9001681).", "The relaxed crystal is itself among the listed phases, one from Alexandria.", "No moments survive from a start with parallel spins.", "The band gap is indirect, from a point near k = (0.43, 0, 0) to Γ. The least direct gap lies at Γ. Here k is in the reciprocal axes of the conventional cell."]}, "run_times": {"relaxation_and_ground_state": ["The learned potential PET-MAD, first guess at the structure, which DFT may not use (18 atoms): 18 s on 4 vCPUs (AMD EPYC).", "r²SCAN single point, 3 runs (18 atoms): from 8 s (32 k-points) to 17 s (196 k-points) on 4 vCPUs (AMD EPYC), summing to 37 s.", "r²SCAN relaxation (18 atoms, 48 k-points, 5 steps): 13 s on 4 vCPUs (AMD EPYC).", "r²SCAN single point with band energies, 2 runs (18 atoms, 48 k-points): 13 s (bands at 21 k-points) and 22 s (bands at 36 k-points) on 4 vCPUs (AMD EPYC).", "r²SCAN+SOC single point with band energies (18 atoms, 32 k-points, bands at 10 k-points): 11 s on 16 vCPUs (AMD EPYC).", "Together these used 9.8 vCPU-minutes."]}}